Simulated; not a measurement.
{"formula": "HfTi2Ni4As4", "space_group": "Pm", "property": "electric field gradients and quadrupole couplings", "method": {"name": "r²SCAN", "program": "our DFT code", "known_error": "In our tests on 74 crystals, 83 quadrupole couplings of various elements lay typically 10% from the measured ones, and within 25% four times in five, though small ones can be far off."}, "notes": ["The gradients are for atoms at rest. Vzz is the tensor's principal value of largest size. A coupling is the size of eQVzz/h, for the isotope's tabulated quadrupole moment Q (Stone, IAEA, INDC(NDS)-0833, 2021). A site's number counts its element's sites in the structure's order.", "Spin–orbit coupling is left out, which can move the gradients at and beside Hf. In our tests it moved some heavy elements' by next to nothing, and Bi's in Bi₂Se₃ by over half.", "The gradient at Ni1, Ni2, Ni3 and Ni4 is less sure than the known error says. In our repeats of gradients over 0.3 × 10²¹ V/m² that passed our other checks, our DFT code's and VASP's sizes differed by over a quarter at 17 of 48 sites of Ni and 12 of 44 of Ir, against 4% of all others."], "caution": "Some of these results are doubtful; see the notes after them.", "structure": {"cell": {"a": 6.246, "b": 3.7, "c": 7.087, "beta": 90.41}, "sites": [["Hf", "1a", 0, 0, 0], ["Ti", "1a", 0.4944, 0, 0.1355], ["Ti", "1b", 0.9365, 0.5, 0.6258], ["Ni", "1a", 0.0861, 0, 0.376], ["Ni", "1a", 0.6043, 0, 0.7534], ["Ni", "1b", 0.3156, 0.5, 0.8752], ["Ni", "1b", 0.8345, 0.5, 0.2565], ["As", "1a", 0.2326, 0, 0.6783], ["As", "1a", 0.7012, 0, 0.438], ["As", "1b", 0.2261, 0.5, 0.215], ["As", "1b", 0.696, 0.5, 0.9372]], "relaxed_in": "r²SCAN", "starting_structure": "a calculated one from the Open Quantum Materials Database"}, "values": {"sites": {"Hf": {"Vzz_1e21_V_per_m2": -8.92, "asymmetry": 0.06, "isotope": "177Hf", "quadrupole_coupling_size_MHz": 727, "highest_NQR_line_MHz": 156}, "Ti1": {"Vzz_1e21_V_per_m2": -2.01, "asymmetry": 0.6, "isotope": "49Ti", "quadrupole_coupling_size_MHz": 12.0, "highest_NQR_line_MHz": 2.47}, "Ti2": {"Vzz_1e21_V_per_m2": -3.48, "asymmetry": 0.87, "isotope": "49Ti", "quadrupole_coupling_size_MHz": 20.8, "highest_NQR_line_MHz": 4.09}, "Ni1": {"Vzz_1e21_V_per_m2": -1.92, "asymmetry": 0.58, "isotope": "61Ni", "quadrupole_coupling_size_MHz": 7.53, "highest_NQR_line_MHz": 3.97}, "Ni2": {"Vzz_1e21_V_per_m2": -0.93, "asymmetry": 0.84, "isotope": "61Ni", "quadrupole_coupling_size_MHz": 3.64, "highest_NQR_line_MHz": 2.02}, "Ni3": {"Vzz_1e21_V_per_m2": 1.36, "asymmetry": 0.54, "isotope": "61Ni", "quadrupole_coupling_size_MHz": 5.32, "highest_NQR_line_MHz": 2.78}, "Ni4": {"Vzz_1e21_V_per_m2": 3.38, "asymmetry": 0.09, "isotope": "61Ni", "quadrupole_coupling_size_MHz": 13.2, "highest_NQR_line_MHz": 6.62}, "As1": {"Vzz_1e21_V_per_m2": -1.39, "asymmetry": 0.19, "Vzz_axis": "towards a neighbouring Ni", "isotope": "75As", "quadrupole_coupling_size_MHz": 10.4, "highest_NQR_line_MHz": 5.25}, "As2": {"Vzz_1e21_V_per_m2": -12.2, "asymmetry": 0.78, "Vzz_axis": "towards a neighbouring Ti", "isotope": "75As", "quadrupole_coupling_size_MHz": 91.7, "highest_NQR_line_MHz": 50.2}, "As3": {"Vzz_1e21_V_per_m2": 10.0, "asymmetry": 0.29, "Vzz_axis": "towards a neighbouring Ni", "isotope": "75As", "quadrupole_coupling_size_MHz": 75.4, "highest_NQR_line_MHz": 38.2}, "As4": {"Vzz_1e21_V_per_m2": 4.55, "asymmetry": 0.33, "Vzz_axis": "towards a neighbouring Ni", "isotope": "75As", "quadrupole_coupling_size_MHz": 34.2, "highest_NQR_line_MHz": 17.4}}}, "ground_state": {"method": "r²SCAN", "program": "our DFT code", "energy_above_hull_meV_per_atom": 11, "magnetic_order": "none"}, "notes_on_the_results": {"notes": ["By Löwdin's projections, As2's p orbital along the axis of Vzz holds 1.37 electrons, and the two across it 1.26 each on average; As3's p orbital along the axis of Vzz holds 1.24 electrons, and the two across it 1.33 each on average; As4's p orbital along the axis of Vzz holds 1.32 electrons, and the two across it 1.33 each on average. These counts move charge from anions to cations, so they compare only between sites with like neighbours, and to about 0.03 electron. In our tests an imbalance of under 0.2 electron followed the gradient poorly.", "At Hf, Ti1, Ti2, Ni1, Ni2, Ni3 and Ni4, a coarser mesh of k-points may change the gradient by up to a quarter, or by 0.04 × 10²¹ V/m² where it is small.", "Where the asymmetry is near 1, Vzz's sign and axis say little.", "The remaining notes are on the crystal's structure and ground state.", "The crystal lies 11 meV per atom above another structure of this formula, one from OQMD in space group Pm too but with its atoms arranged differently."]}, "run_times": {"this_property": ["Our DFT code, r²SCAN single point with electric field gradients, 2 runs (11 atoms): 33 s (540 k-points) and 56 s (1,080 k-points) on 16 vCPUs (AMD EPYC).", "Our DFT code, r²SCAN single point (11 atoms, 540 k-points): 40 s on 16 vCPUs (AMD EPYC).", "Together these used 34 vCPU-minutes."]}}